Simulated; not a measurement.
{"formula": "LiNpO2(AsO4)", "space_group": "P-1", "property": "relaxed structure and formation energy", "method": {"name": "r²SCAN", "program": "dft", "known_error": "On compounds of Pa to Cm in our tests, with or without rVV10, it missed over 50 measured formation enthalpies by 0.07 to 0.08 eV per atom and 147 volumes by 2.2% on average."}, "notes": ["A learned potential took the relaxation's first steps, and DFT finished it. No distortion of lower symmetry was looked for, except any that an order of spins or orbitals brings, so the crystal may be unstable against one.", "The values with spin–orbit coupling rest on a further run, with no atom moved and the spins started along c. All the others leave it out. With Pa to Cm we haven't tested the coupling's effect on the formation energy against measurement, and it can differ much between functionals and between programs.", "The hull is built from a list of measured and predicted phases of these elements, in the same method. Most of those were relaxed by a learned potential and then loosely by DFT, which in a few left the potential's cell as it was.", "In our tests the cohesive energies of Th to Cm missed by up to 1 eV per atom.", "A label such as Np1 counts that element's sites, in the structure's order.", "The formation energy is relative to bcc Li, α-Np, black As (not its usual form) and O₂ molecules.", "Our list of phases has no other structure of this formula, so none was compared.", "A partly filled 5f shell has several states in r²SCAN, and a calculation can end in one that is up to 0.1 eV per atom above the lowest, with another gap and another ranking of the magnetic orders.", "The moments on neptunium are the spins alone, without the orbital moment, which opposes the spin and is usually as large or larger. The real moments on neptunium, and their order, may be quite different, or they may vanish.", "Neptunium has no stable isotope, so this crystal is radioactive.", "With spin–orbit coupling a gap in r²SCAN is usually too narrow, so it needn't be nearer the real one than the gap without.", "r²SCAN can choose the wrong magnetic order, or give one to a crystal that really has none."], "caution": "Some of these results are doubtful; see the notes after them.", "values": {"formation_energy_eV_per_atom": -2.304, "energy_above_hull_meV_per_atom": 0, "cohesive_energy_eV_per_atom": 5.18, "band_gap_eV": 1.31, "gap_is_direct": true, "least_direct_gap_eV": 1.31, "density_g_per_cm3": 5.36, "volume_Å3_per_atom": 14.28, "magnetic_order": "ferromagnetic", "kind_of_order_is_decided_in_this_method": false, "net_moment_μB_per_formula_unit": 1.0, "formation_energy_with_spin_orbit_eV_per_atom": -2.318, "band_gap_with_spin_orbit_eV": 1.07, "dimensions_of_bonding": 3, "is_polar": false, "nearest_neighbours_Å": {"As–O": 1.67, "Np–O": 1.77, "Li–O": 2.01}, "neighbours": {"Li": "5 O (4 at 2.01 to 2.09 and 1 at 2.38 Å) [distorted LiO₅ trigonal bipyramid]", "Np1 and Np2": "6 O (2 at 1.77 to 1.78 and 4 at 2.19 to 2.35 Å, the nearest two 180° apart) [NpO₆ octahedron, uneven bonds, angles 83 to 97°]", "As": "4 O (1 at 1.67, 1 at 1.69 and 2 at 1.70 Å) [AsO₄ tetrahedron]", "O1": "1 Np at 1.78 Å and 1 Li at 2.01 Å", "O2, O4 and O5": "1 As at 1.69 to 1.70 Å, 1 Li at 2.07 to 2.09 Å and 1 Np at 2.27 to 2.35 Å", "O3": "1 Np at 1.77 Å and 1 Li at 2.38 Å", "O6": "1 As at 1.67 Å and 1 Np at 2.19 Å"}, "shortest_distances_of_other_pairs_Å": {"Li–Np": 3.26}, "lowest_mixture_of_other_formulas": [{"formula": "LiAsO3", "space_group": "R-3", "share_of_atoms": 0.556, "formation_energy_eV_per_atom": -1.716, "structure_is_from": "the Materials Project"}, {"formula": "NpO3", "space_group": "I4/mcm", "share_of_atoms": 0.444, "formation_energy_eV_per_atom": -2.971, "structure_is_by_analogy": true}], "energy_above_that_mixture_meV_per_atom": -30}, "structure": {"cell": {"a": 5.021, "b": 5.329, "c": 10.024, "alpha": 89.64, "beta": 82.79, "gamma": 75.1}, "sites": [["Li", "2i", 0.0473, 0.5593, 0.229], ["Np", "1a", 0, 0, 0], ["Np", "1h", 0.5, 0.5, 0.5], ["As", "2i", 0.4177, 0.9815, 0.2579], ["O", "2i", 0.1809, 0.5056, 0.6008], ["O", "2i", 0.1911, 0.1703, 0.163], ["O", "2i", 0.2348, 0.6958, 0.0192], ["O", "2i", 0.2701, 0.1465, 0.8347], ["O", "2i", 0.2876, 0.7411, 0.3269], ["O", "2i", 0.4634, 0.1702, 0.3809]], "relaxed_in": "r²SCAN", "before_relaxation": {"source": "a guess, made by putting other elements into another crystal's structure, and relaxing or resizing it with learned potentials", "space_group": "P-1", "cell": {"a": 5.071, "b": 5.334, "c": 9.904, "alpha": 89.97, "beta": 82.74, "gamma": 75.82}, "sites": [["Li", "2i", 0.0504, 0.5589, 0.2265], ["Np", "1a", 0, 0, 0], ["Np", "1h", 0.5, 0.5, 0.5], ["As", "2i", 0.4163, 0.9817, 0.2584], ["O", "2i", 0.1811, 0.5171, 0.6063], ["O", "2i", 0.1961, 0.17, 0.1605], ["O", "2i", 0.2304, 0.6934, 0.0192], ["O", "2i", 0.2692, 0.1388, 0.8325], ["O", "2i", 0.2893, 0.7359, 0.3255], ["O", "2i", 0.4469, 0.1714, 0.3876]]}}, "notes_on_the_results": {"notes": ["Another state ties with parallel spins, which are shown by convention.", "The lowest orders that were compared lie within 1 meV per magnetic atom of each other, so in this method the crystal would order only below about 10 K, if at all, unless other pairs of spins couple more strongly.", "Through its 5 O, Li shares an edge with 1 Np, and corners with 3 Np and 3 As. Through its 6 O, Np1 shares edges with 2 Li, and corners with 2 Li and 4 As. Through its 6 O, Np2 shares corners with 4 Li and 4 As. Through its 4 O, As shares corners with 3 Li and 4 Np.", "The relaxed crystal is itself among the listed phases, one built by analogy with a form of LiUAsO₆.", "The magnetic order is undecided, since the lowest states are too close to rank with confidence.", "The gap depends on the order: in r²SCAN and on the same k-points, another state, with opposed spins and no net moment, has a gap that is 0.13 eV wider.", "The band gap is direct, at the zone-boundary point k = (0, 0.5, −0.5). Both edges of the gap belong to the majority spin. The valence bands are as high at Γ, to within 0.01 eV. r²SCAN puts the filled 5f levels of neptunium too high and the empty ones too low, so the real gap may be much wider than r²SCAN's, as it was by 1.5 to 2 eV in our tests of three dioxides. Here k is in the reciprocal axes of the conventional cell."]}, "run_times": {"relaxation_and_ground_state": ["The learned potential PET-OMat, first guess at the structure, which DFT may not use (18 atoms): 8 s on 4 vCPUs (AMD EPYC).", "r²SCAN single point, 27 runs (spin-polarised): from 9 s (36 atoms, 12 k-points, light settings) to 2.6 min (36 atoms, 16 k-points, light settings) on 16 vCPUs, summing to 23 min.", "r²SCAN single point, 7 runs (18 atoms, light settings): from 28 s (24 k-points) to 43 s (32 k-points, spin-polarised) on 4 vCPUs (Intel Xeon), summing to 4.4 min.", "r²SCAN relaxation (18 atoms, 40 k-points, spin-polarised, 12 steps): 2.8 min on 16 vCPUs (Intel Xeon).", "r²SCAN single point with band energies, 3 runs (18 atoms, spin-polarised): from 16 s (24 k-points, bands at 18 k-points) to 3.2 min (168 k-points, bands at 101 k-points) on 16 vCPUs (Intel Xeon), summing to 4.2 min.", "r²SCAN+SOC single point with band energies, 2 runs (18 atoms, 24 k-points): 1.8 min (bands at 18 k-points) and 8.3 min (with a search for the band edges over many further k-points) on 16 vCPUs (Intel Xeon).", "Together these used 11 vCPU-hours."]}}